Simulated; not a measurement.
{"formula": "MoRu5", "space_group": "Cm", "property": "plasma frequency and Fermi velocity", "method": {"name": "r²SCAN", "program": "The DFT code and BoltzTraP2 26.3.1", "known_error": "In our tests on 28 metals, its plasma frequencies missed the measured ones by 13% in the median and were mostly too high, most of all in the magnets Fe and FeSn, at 1.7 and 2.6 times the measured."}, "notes": ["BoltzTraP2 interpolated the bands from 6282 irreducible k-points. The sums over the Fermi surface are at 300 K, without spin–orbit coupling. The plasma frequency is Drude's, unscreened. All electrons are taken to have one mean free path λ, which isn't calculated. Correlations that make electrons heavier are left out."], "structure": {"cell": {"a": 9.806, "b": 2.722, "c": 6.395, "beta": 103.61}, "sites": [["Mo", "2a", 0, 0, 0], ["Ru", "2a", 0.0546, 0, 0.6121], ["Ru", "2a", 0.3319, 0, 0.6672], ["Ru", "2a", 0.3874, 0, 0.2811], ["Ru", "2a", 0.668, 0, 0.3378], ["Ru", "2a", 0.7243, 0, 0.9467]], "relaxed_in": "r²SCAN", "starting_structure": "a calculated one from the Alexandria database"}, "values": {"plasma_frequency_eV": 6.46, "rms_fermi_velocity_1e5_m_per_s": 5.22, "resistivity_times_mean_free_path_1e-16_ohm_m2": 6.56, "lowest_plasma_frequency_eV": 5.39, "highest_plasma_frequency_eV": 6.93, "resistivity_times_mean_free_path_along_best_axis_1e-16_ohm_m2": 5.48, "resistivity_times_mean_free_path_along_worst_axis_1e-16_ohm_m2": 9.51}, "ground_state": {"method": "r²SCAN", "program": "dft", "energy_above_hull_meV_per_atom": 29, "magnetic_order": "none"}, "notes_on_the_results": {"notes": ["The plasma frequency is 6.93 eV along [10−1], 6.93 along b and 5.39 at 23° from [101], with a root mean square of 6.46. On their own k-mesh, these sums have 0.81 states per eV and atom at the Fermi level.", "The resistivity times λ is 5.48 × 10⁻¹⁶ Ω m² at 2° from [10−1], 5.89 along b and 9.51 at 26° from [101], with a harmonic mean of 6.56."]}, "run_times": {"this_property": ["r²SCAN single point with band energies (6 atoms, 540 k-points, bands at 262 k-points): 27 s on 4 vCPUs (AMD EPYC).", "r²SCAN single point with band energies, 11 runs (6 atoms, 540 k-points): from 8 s (bands at 320 k-points) to 24 s (bands at 1,256 k-points) on 16 vCPUs (AMD EPYC), summing to 3.0 min.", "BoltzTraP2, band interpolation and Boltzmann transport, 3 runs (6 atoms, 9 bands): from 9 s (262 irreducible k-points) to 20 s (1,926 irreducible k-points) on 4 vCPUs (AMD EPYC), summing to 44 s.", "BoltzTraP2, band interpolation and Boltzmann transport (6 atoms, 9 bands, 6,282 irreducible k-points): 2.0 min on 32 vCPUs (AMD EPYC).", "Together these used 1.9 vCPU-hours."]}}